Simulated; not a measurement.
{"formula": "Fr3CeF6", "space_group": "C2/m", "property": "relaxed structure and formation energy", "method": {"name": "r²SCAN+U (U = 1 eV on Ce)", "program": "dft", "known_error": "On oxides and halides of Ce and uranium in our tests, it missed measured formation enthalpies by 0.04 eV per atom on average."}, "notes": ["The values with spin–orbit coupling rest on a further run, with no atom moved and the spins started along c. All the others leave it out.", "The hull is built from a list of measured and predicted phases of these elements, in the same method. Most of those were relaxed by a learned potential and then loosely by DFT, which in a few left the potential's cell as it was.", "The energies of the metals with a U, and of O₂, F₂ and Cl₂, each have a shift that is fitted to measured formation enthalpies.", "In our tests on fluorides of Cr and Co, the method favoured the metal's higher valence by about 0.2 eV per metal atom, which bears on the energy above the hull.", "A label such as Fr1 counts that element's sites, in the structure's order.", "The formation energy is relative to bcc Fr (a calculated form, as the solid has never been made), Ce's fitted energy and F₂'s fitted energy.", "Nearly all the compounds of Fr from which the hull is built are copies of like elements' compounds, so a missing competing phase is likelier than usual.", "Francium has no stable isotope, so this crystal is radioactive.", "The electrons with a U may settle in several states, and this is the lowest that a search found in this cell. The moment on Ce is the spin alone, without the orbital moment, which opposes the spin and is usually larger.", "The formation energy isn't corrected for spin–orbit coupling.", "In our tests on UO₂, CeO₂ and CeF₃, the gap in r²SCAN+U was about 1 to 3 eV too narrow (against the measured gaps in Chen and Kaltsoyannis, J. Phys. Chem. C 126, 11426, 2022; Lukens et al., Chemical Science, 2023; and Itoh et al., Journal of Luminescence, 2009).", "r²SCAN+U can choose the wrong magnetic order, or give one to a crystal that really has none."], "caution": "Some of these results are doubtful; see the notes after them.", "structure": {"cell": {"a": 12.238, "b": 7.103, "c": 7.34, "beta": 123.76}, "sites": [["Fr", "2a", 0, 0, 0], ["Fr", "4i", 0.2448, 0, 0.7302], ["Ce", "2d", 0, 0.5, 0.5], ["F", "4i", 0.2915, 0, 0.1838], ["F", "8j", 0.0662, 0.2735, 0.3559]], "relaxed_in": "r²SCAN+U (U = 1 eV on Ce)", "before_relaxation": {"source": "a guess, made by putting other elements into another crystal's structure, with its cell estimated from like compounds, by learned potentials and a fit to DFT's volumes", "space_group": "C2/m", "cell": {"a": 12.327, "b": 7.138, "c": 7.386, "beta": 124.08}, "sites": [["Fr", "2a", 0, 0, 0], ["Fr", "4i", 0.2463, 0, 0.7294], ["Ce", "2d", 0, 0.5, 0.5], ["F", "4i", 0.2897, 0, 0.171], ["F", "8j", 0.0707, 0.2702, 0.3594]]}}, "values": {"formation_energy_eV_per_atom": -3.476, "energy_above_hull_meV_per_atom": 0, "band_gap_eV": 1.58, "gap_is_direct": true, "least_direct_gap_eV": 1.58, "density_g_per_cm3": 5.78, "volume_Å3_per_atom": 26.52, "magnetic_order": "ferromagnetic", "kind_of_order_is_decided_in_this_method": false, "net_moment_μB_per_formula_unit": 1.0, "band_gap_with_spin_orbit_eV": 1.54, "dimensions_of_bonding": 3, "is_polar": false, "nearest_neighbours_Å": {"Ce–F": 2.31, "Fr–F": 2.98}, "neighbours": {"Fr1": "6 F (4 at 2.98 and 2 at 3.03 Å) [FrF₆ octahedron, angles 81 to 99°]", "Fr2": "7 F (5 at 3.05 to 3.16 and 2 at 3.68 Å) [2 more F at 4.00 Å]", "Ce": "6 F at 2.31 Å [CeF₆ octahedron]", "F1": "1 Ce at 2.31 Å and 4 Fr (1 at 3.03, 1 at 3.05 and 2 at 3.68 Å)", "F2": "1 Ce at 2.31 Å and 3 Fr (1 at 2.98, 1 at 3.07 and 1 at 3.16 Å)"}, "lowest_mixture_of_other_formulas": [{"formula": "FrCeF4", "space_group": "Pnma", "share_of_atoms": 0.6, "formation_energy_eV_per_atom": -3.928, "structure_is_by_analogy": true}, {"formula": "FrF", "space_group": "Fm-3m", "share_of_atoms": 0.4, "formation_energy_eV_per_atom": -2.771, "structure_is_by_analogy": true}], "energy_above_that_mixture_meV_per_atom": -11}, "notes_on_the_results": {"notes": ["DFT reaches this structure both by itself and after a learned potential has taken the relaxation's first steps. No distortion of lower symmetry was looked for, except any that an order of spins or orbitals brings, so the crystal may be unstable against one.", "Another structure of this formula, one built by analogy with a form of Cs₃CeF₆, in space group Fm-3m, lies 42 meV per atom above the crystal.", "The relaxed crystal is itself among the listed phases, one built by analogy with a form of Cs₃CeF₆.", "The magnetic order is undecided, since the lowest states are too close to rank with confidence. The spins lie 7.1 Å or more apart and hardly couple, so they would be paramagnetic at all but the lowest temperatures.", "Occupations of the f shells' natural orbitals, out of 1 for each spin, with U = 1 eV on Ce: Ce, majority 1.00, 0.03 × 3, 0.01 × 3 and minority 0.03 × 2, 0.02, 0.01 × 3, 0.00.", "The band gap is direct, at Γ. Both edges of the gap belong to the majority spin. The valence bands are as high at the zone-boundary point k = (1, 0, 0), to within 0.01 eV. Here k is in the reciprocal axes of the conventional cell."]}, "run_times": {"relaxation_and_ground_state": ["The learned potential PET-MAD, first guess at the structure, which DFT may not use (10 atoms): 9 s on 4 vCPUs (AMD EPYC).", "r²SCAN+U single point, 15 runs: from 19 s (10 atoms, 24 k-points, spin-polarised, light settings) to 56 s (10 atoms, 36 k-points, spin-polarised) on 4 vCPUs (Intel Xeon), summing to 8.8 min.", "r²SCAN+U single point, 4 runs (spin-polarised): from 13 s (20 atoms, 16 k-points, light settings) to 60 s (20 atoms, 72 k-points) on 16 vCPUs (Intel Xeon), summing to 2.2 min.", "r²SCAN+U search for the lowest filling of the orbitals, 3 runs (10 atoms, spin-polarised, light settings): from 23 s to 56 s (both of those: 2×2×2 k-mesh) on 4 vCPUs (Intel Xeon), summing to 1.8 min.", "r²SCAN+U relaxation, 2 runs (10 atoms, spin-polarised): 70 s (24 k-points, 5 steps) and 77 s (36 k-points, 7 steps) on 16 vCPUs (Intel Xeon).", "r²SCAN+U single point with band energies, 2 runs (10 atoms, 144 k-points, spin-polarised): 47 s (bands at 77 k-points) and 51 s (bands at 10 k-points) on 16 vCPUs (Intel Xeon).", "r²SCAN+U single point with band energies (10 atoms, 24 k-points, bands at 12 k-points, spin-polarised): 52 s on 4 vCPUs (Intel Xeon).", "r²SCAN+U+SOC single point with band energies (10 atoms, 24 k-points, bands at 12 k-points): 72 s on 16 vCPUs (Intel Xeon).", "Together these used 2.8 vCPU-hours."]}}